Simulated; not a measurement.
{"what": "The least recoil energy that knocks ZnF off a surface, as in sputtering and in the ion step of plasma atomic layer etching", "surface": "a rearranged form of amorphous InGaZnO₄ with OH, then modified (added HF: 8 in the cell, or 6.9 per nm²)", "kick": "It's given to the group ZnF, led by its Zn, along the outward normal. All its atoms get the same velocity, whereas a real collision usually hits one. Of a recoil of the Zn alone, only 77% would be the motion of the group as a whole, so its threshold could be quite different.", "series": "Other records change the material, its ending, the modifier, its coverage, the kicked atoms or the angle.", "method": "Born–Oppenheimer molecular dynamics in plane-wave PAW DFT, with r²SCAN in VASP, a cutoff of 400 eV and no dipole correction. It has Γ alone, Gaussian smearing of 0.08 eV, whose free energy it follows, and the PAW files F, Ga_d, H, In_d, O and Zn.", "search": "The kicked atoms are given one common velocity, and the rest start still, at 0 K. Velocity Verlet moves them on VASP's forces, with no thermostat and a time step that keeps each move under about 0.1 Å. As bonds stretch, the electrons are solved again from spin-polarised starts, and a lower state is taken. A trial near the threshold then goes back to about where that state became the lower. The energy that it still gains is added to the outward motion of the kicked atoms and their ligands. A trial ends once the leading atom has turned back, or has come clear, with whatever it carries, by 2.5 Å more than the covalent radii's sum and at least 4 Å, or by 0.8 Å less once it's over the whole slab and pulled by under 0.2 eV/Å. One that does neither in 1.6 ps or 700 steps, or that nears the slab's next image, counts as not leaving. One that is clear counts as leaving if it has energy to spare. That is its kinetic energy along the normal, less the binding that remains and the numerical drift of the total energy, of which a hot molecule, or one with atoms that weren't kicked, is charged only its rise's share. The binding comes from the slab and the fragment calculated apart, each neutral and as it stands. Kicks are tried until one that takes it off and one that doesn't lie within 6%. That assumes that a stronger kick never does less, which can fail where the atom runs into others or can take them with it. Where that seemed likely, a weaker kick was tried too.", "limits": "This is one site and one direction, and counts only the first flight. What leaves is taken to be neutral, and the electrons stay in their lowest state that was found. Their total spin is free to change, which a real flight may be too quick for, and would then cost more. There are no vibrations, which would spread the threshold, and no spin–orbit coupling, which would lower it for a heavy open-shell atom. It isn't the ion energy at which sputtering begins, since an ion passes on only part of its energy, and that has to be turned outwards.", "check_against_measurements": "Three thresholds in r²SCAN were checked against electron-beam damage. A threshold's largest part is the energy to free an atom, which was checked by 24 elements' cohesive energies, without zero-point or spin–orbit terms. In r²SCAN those are a mean of 0.36 eV (6%) off, and the differences between elements 0.51 eV (25%), of which 94% have the right sign. The three thresholds meet the marks that were set beforehand, and those differences miss theirs, of 20%. Neither check has a surface of this sort, so it's unchecked.", "slab": "Ga₁₂In₁₂Zn₁₂F₈H₂₂O₅₅, over 116 Å². The slab was cut from a glass that the learned potential PET-MAD-S 1.6 quenched from the melt, and that r²SCAN+rVV10 relaxed to zero stress. Its lower part is held, and carries three split water molecules. That potential placed the water, and annealed the slab, and r²SCAN+rVV10 then chose among several forms. This is one patch of 1.2 nm² of one glass, whose sites differ from each other and from other patches'. All that, and any count in its name, describes the surface as it was first made. A further search with nothing added, on learned potentials and then in DFT, found a rearranged form, which is the start here. Its energy against the first, in eV a cell, is -0.44 in r²SCAN+rVV10, -0.20 in RPBE and -0.43 in rev-vdW-DF2. Back bonds broken: 3 Ga–O, 2 In–O and 1 Zn–O. New ones: 2 In–O, 1 Ga–O and 1 Zn–O. A real surface needn't have this form. The modified layer is the lowest, in r²SCAN+rVV10 in our DFT code, of those that learned potentials proposed after 13,373 trial structures. A plasma leaves a layer that is less ordered, and often thicker. Its lattice is r²SCAN+rVV10's, from our DFT code. Its free atoms were relaxed in r²SCAN in VASP, to a largest force of 0.04 eV/Å.", "threshold_in_r²SCAN": {"eV": 8.53, "between_eV": [8.298, 8.754], "found": "where the spare energy vanishes, by interpolation", "the_Zn_leaves_just_above_it_as": "ZnF₂"}, "the_kicked_atoms": {"about": "In r²SCAN, before the kick. Bonds are judged by distance, up to 1.25 times the covalent radii's sum, but none is counted between a compound's cations, and only one for an H on a non-metal. Bader's charges scatter by about 0.1 e between like atoms.", "kicked_mass_Da": 84.4, "depth_of_the_Zn_under_the_highest_atom_Å": 4.13, "bonds_to_the_rest_Å": {"Zn–O": [1.93, 1.97], "Zn–F": [1.98]}, "bonds_within_the_group_Å": {"Zn–F": [1.94]}, "in_the_way": "Going straight, a kicked Zn would pass 1.58 Å from F 110. They're 1.98 Å apart at rest, and their covalent radii sum to 1.79. That atom is carried off too.", "Bader_charges_e": {"the_kicked_Zn": 1.39, "the_whole_group": 0.61, "mean_of_the_atoms_that_hold_it": {"F": -0.77, "O": -1.27}}, "the_slab's_gap_on_these_k_points_eV": 2.1}, "frozen_removal_energy": {"about": "The energy to take the kicked atoms far away with every atom frozen, theirs and the slab's, as single points on the r²SCAN structure. The slab and the free atoms are each neutral, and each the lowest that a few starting spins led to. The other methods start from r²SCAN's electronic states, and only rVV10 has long-range dispersion. Nothing relaxes, so it's more than a desorption energy.", "eV": {"r²SCAN": 7.96, "r²SCAN+rVV10": 8.3, "PBEsol": 7.67, "RPBE": 6.01, "HSE06": 7.79}, "the_methods": "agree that it costs energy", "spread_eV": 2.29, "spread_%_of_r²SCAN's": 28.7, "moments_in_r²SCAN_μB": {"free ZnF": 1, "the slab that is left": 0.99}}, "trials_in_r²SCAN": [{"kick_eV": 7.455, "outcome": "the Zn turned back", "after_fs": 396, "steps_calculated": 271, "highest_rise_of_the_group's_centre_Å": 3.69, "drift_of_the_total_energy_%_of_the_kick": 13.2}, {"kick_eV": 8.298, "outcome": "ZnF₂ comes clear, but would fall back", "after_fs": 541, "steps_calculated": 366, "highest_rise_of_the_group's_centre_Å": 7.06, "binding_that_remains_eV": 0.1, "spare_eV": -0.25, "drift_of_the_total_energy_%_of_the_kick": 14.1}, {"kick_eV": 8.754, "outcome": "ZnF₂ leaves", "after_fs": 401, "steps_calculated": 268, "highest_rise_of_the_group's_centre_Å": 6.82, "binding_that_remains_eV": 0.05, "spare_eV": 0.25, "drift_of_the_total_energy_%_of_the_kick": 10.3}, {"kick_eV": 9.236, "outcome": "ZnF₂ leaves", "after_fs": 369, "steps_calculated": 247, "highest_rise_of_the_group's_centre_Å": 7.1, "binding_that_remains_eV": 0.04, "spare_eV": 0.31, "drift_of_the_total_energy_%_of_the_kick": 8.6}, {"kick_eV": 10.28, "outcome": "ZnF₂ leaves", "after_fs": 393, "steps_calculated": 264, "highest_rise_of_the_group's_centre_Å": 8.1, "binding_that_remains_eV": -0.09, "spare_eV": 0.38, "drift_of_the_total_energy_%_of_the_kick": 7.7}, {"kick_eV": 10.85, "outcome": "ZnF₂ leaves", "after_fs": 385, "steps_calculated": 257, "highest_rise_of_the_group's_centre_Å": 8.32, "binding_that_remains_eV": -0.06, "spare_eV": 0.34, "drift_of_the_total_energy_%_of_the_kick": 7.8}, {"kick_eV": 11.45, "outcome": "ZnF₂ leaves", "after_fs": 325, "steps_calculated": 217, "highest_rise_of_the_group's_centre_Å": 7.96, "binding_that_remains_eV": 0.2, "spare_eV": 0.34, "drift_of_the_total_energy_%_of_the_kick": 5.7}], "the_slowest_flight_that_left": {"about": "In r²SCAN, after the kick of 8.754 eV. The rise, the kinetic energy and the pull are along the normal, for the centre of mass of the kicked atoms with any ligands that hung on them, less any that have broken away. Their moment is that within the PAW spheres, which hold only part of it.", "columns": ["fs", "rise_Å", "kinetic_energy_eV", "the_cell's_potential_energy_eV", "pull_back_eV_per_Å", "moment_μB"], "rows": [[11.8, 0.52, 7.66, 0.98, 3.42, 0.0], [25.3, 1.05, 5.96, 2.13, 2.7, 0.0], [38.8, 1.52, 4.7, 3.32, 2.66, 0.0], [55.3, 2.02, 3.47, 3.95, 2.19, 0.0], [74.8, 2.53, 2.62, 4.64, 1.3, 0.0], [95.8, 3.01, 2.03, 5.35, 1.26, 0.0], [121.3, 3.52, 1.43, 5.78, 0.94, 0.0], [151.3, 4.02, 1.03, 6.38, 0.97, 0.0], [190.3, 4.5, 0.39, 6.24, 1.11, 0.0], [245.8, 5.0, 0.53, 6.35, -1.15, 0.0], [287.8, 5.52, 0.72, 6.44, -0.73, 0.0], [323.26, 6.0, 0.76, 5.64, 0.0], [365.08, 6.5, 0.49, 6.22, 0.73, 0.0]], "hardest_pull_eV_per_Å": 3.56, "as_ZnF₂_comes_clear": {"angle_from_the_normal_deg": 29, "kinetic_energy_of_its_sideways_motion_eV": 0.17, "kinetic_energy_of_its_rotation_and_vibration_eV": 0.47, "kinetic_energy_of_the_slab_eV": 2.14, "largest_move_of_an_atom_of_the_slab_Å": 3.79}}, "tests_of_the_method": {"The frozen removal energy in r²SCAN on a shifted 2×2 mesh": {"eV": 7.98, "difference_eV": 0.02, "difference_%": 0.2}}, "structure": {"about": "In Å, with atoms counted from 0.", "cell": [[10.829, 0.0, 0.0], [0.318, 10.751, 0.0], [0.0, 0.0, 26.6]], "symbols": ["O", "O", "Zn", "Zn", "O", "In", "In", "O", "O", "O", "Zn", "O", "O", "In", "Ga", "Ga", "O", "O", "O", "O", "O", "Zn", "O", "In", "In", "O", "O", "O", "O", "In", "O", "In", "Zn", "O", "Ga", "Zn", "In", "O", "Zn", "O", "O", "H", "H", "O", "H", "H", "O", "H", "H", "O", "O", "Zn", "O", "Ga", "O", "O", "O", "Ga", "Ga", "In", "In", "In", "Ga", "O", "Ga", "O", "O", "O", "O", "O", "Ga", "Ga", "O", "O", "O", "In", "O", "O", "O", "Ga", "O", "O", "O", "Zn", "O", "O", "O", "O", "O", "Zn", "Zn", "O", "O", "O", "Ga", "O", "F", "Zn", "H", "H", "H", "H", "H", "H", "H", "H", "H", "F", "H", "H", "F", "H", "F", "F", "H", "F", "H", "F", "H", "H", "F"], "positions": [[8.868, 9.608, 3.05], [4.489, 2.702, 5.114], [3.717, 7.121, 3.902], [6.086, 3.032, 4.03], [6.423, 4.947, 3.963], [3.377, 4.463, 5.578], [2.622, 1.39, 5.402], [1.716, 3.176, 5.243], [3.888, 10.652, 4.162], [0.259, 7.92, 5.051], [0.766, 6.134, 4.088], [2.601, 5.678, 4.016], [10.501, 5.272, 5.447], [7.698, 0.346, 4.124], [4.83, 9.322, 5.173], [9.493, 8.29, 4.071], [5.386, 7.717, 4.442], [3.435, 8.628, 6.243], [8.09, 4.944, 6.619], [6.345, 10.305, 5.376], [8.415, 7.617, 5.45], [1.709, 9.127, 5.236], [9.246, 10.39, 5.787], [6.727, 6.307, 5.645], [10.23, 7.105, 6.838], [7.258, 2.042, 5.269], [2.184, 5.177, 7.183], [3.678, 0.929, 7.12], [9.913, 2.411, 6.734], [0.573, 3.853, 6.89], [4.987, 5.459, 6.582], [7.68, 9.351, 6.783], [4.381, 7.154, 7.381], [0.994, 0.127, 5.881], [10.218, 0.599, 6.681], [8.079, 2.971, 6.749], [5.629, 1.426, 6.6], [6.286, 7.765, 7.385], [2.419, 8.978, 7.968], [6.467, 2.804, 7.964], [10.09, 6.826, 2.95], [9.985, 6.903, 2.0], [9.552, 5.044, 5.396], [6.706, 1.677, 2.732], [6.159, 1.301, 2.038], [6.772, 5.285, 3.134], [2.513, 8.651, 3.381], [1.832, 8.44, 2.737], [3.297, 10.146, 3.561], [7.125, 5.633, 9.258], [6.719, 0.153, 8.012], [5.739, 4.572, 8.194], [1.4, 2.298, 8.28], [2.857, 1.276, 8.767], [9.87, 0.315, 8.574], [3.585, 1.901, 10.419], [8.852, 3.103, 9.102], [8.814, 4.93, 8.746], [7.119, 7.472, 9.044], [7.447, 1.499, 9.413], [2.001, 2.75, 11.967], [10.616, 2.135, 9.605], [4.633, 3.419, 10.693], [0.716, 1.065, 11.368], [7.647, 4.581, 11.471], [6.272, 0.527, 11.035], [8.148, 3.531, 12.974], [3.727, 3.967, 12.251], [6.454, 3.212, 10.947], [6.144, 8.3, 10.365], [7.354, 7.097, 13.617], [7.009, 9.467, 11.52], [8.342, 11.261, 13.665], [5.593, 9.75, 12.908], [2.76, 1.682, 13.649], [2.261, 5.444, 9.212], [0.532, 8.562, 7.82], [3.312, 7.392, 8.942], [10.48, 5.469, 8.192], [10.166, 9.265, 9.114], [8.774, 8.136, 8.359], [2.683, 10.344, 9.25], [4.196, 4.605, 9.397], [4.232, 7.855, 10.573], [2.282, 10.054, 14.078], [6.664, 5.853, 12.439], [8.101, 8.471, 12.663], [10.553, 6.657, 12.906], [0.961, 3.866, 10.475], [10.033, 8.446, 12.294], [1.717, 9.974, 10.831], [9.198, 5.254, 10.768], [11.032, 8.799, 10.682], [0.427, 3.927, 12.987], [0.051, 5.262, 11.582], [1.336, 6.412, 10.802], [4.362, 6.451, 11.911], [7.079, 1.92, 12.564], [5.309, 0.695, 10.963], [2.456, 0.72, 13.831], [5.577, 9.095, 13.651], [5.701, 6.082, 12.183], [9.23, 10.821, 13.515], [-0.01, 0.833, 11.986], [2.683, 9.455, 13.418], [1.002, 7.342, 10.664], [3.729, 4.952, 12.29], [5.385, 1.473, 13.491], [9.097, 3.386, 13.112], [3.751, 1.717, 13.673], [3.097, 8.957, 11.759], [1.314, 10.012, 13.93], [10.561, 10.128, 13.233], [8.544, 9.769, 10.39], [5.58, 10.699, 13.241], [8.571, 6.368, 14.7], [7.916, 10.856, 14.429], [8.84, 1.482, 11.102], [0.566, 4.287, 13.874], [9.995, 6.405, 13.667], [5.964, 7.79, 14.533]], "held_atoms": [0, 1, 2, 3, 4, 5, 6, 7, 8, 9, 10, 11, 12, 13, 14, 15, 16, 17, 18, 19, 20, 21, 22, 23, 24, 25, 26, 27, 28, 29, 30, 31, 32, 33, 34, 35, 36, 37, 38, 39, 40, 41, 42, 43, 44, 45, 46, 47, 48], "kicked_atoms": [83, 96], "direction_of_the_kick": [0, 0, 1], "moves_of_over_0.2_Å_by_the_end_of_the_trial_at_8.754_eV": {"Ga 64": [-0.16, 0.15, -0.11], "O 66": [-0.42, 0.16, 0.02], "O 69": [0.2, -0.11, -0.01], "Ga 70": [-0.38, 0.18, -0.05], "O 73": [-0.39, 0.16, 0.0], "O 74": [0.03, 0.3, 0.15], "O 76": [-0.08, 0.2, -0.09], "O 77": [-0.32, -0.06, -0.36], "Zn 83": [0.69, -0.44, 7.36], "O 84": [-1.02, 1.23, 1.02], "O 85": [-0.15, 0.43, -0.4], "O 86": [-0.32, 0.35, 0.32], "O 87": [-0.38, -0.01, 0.02], "Zn 89": [-0.12, 0.06, 0.23], "Zn 90": [-0.26, 0.06, -0.11], "O 93": [0.24, 0.17, 0.14], "F 96": [-0.49, -0.07, 4.97], "H 99": [-0.22, 0.65, 0.51], "H 100": [-0.27, 0.18, 0.0], "H 101": [0.59, 0.75, -0.92], "H 102": [0.16, 0.24, -0.18], "H 104": [-2.11, 2.44, 1.98], "H 108": [-1.31, 0.76, 0.74], "F 110": [3.03, -0.32, 6.42], "H 111": [-0.5, 0.64, 0.56], "F 112": [0.32, -0.08, 0.03], "F 113": [0.02, -0.07, 0.31], "H 114": [-0.23, 0.14, 0.02], "F 115": [-0.54, -0.15, -0.11], "H 116": [0.2, -0.51, -0.66], "H 118": [0.4, 0.19, 0.09], "H 119": [-0.44, -0.12, -0.08], "F 120": [-0.5, -0.13, -0.14]}}, "run_times": ["r²SCAN relaxation in VASP (121 atoms): 1,158 s on 32 vCPUs (AMD EPYC).", "single point in VASP (r²SCAN), 10 runs (118 to 121 atoms): 155 to 4,232 s each on 32 vCPUs (AMD EPYC, Intel Xeon).", "single points of a free atom or molecule in VASP, in several spin states (r²SCAN), 7 runs (2 to 3 atoms): 55 to 91 s each on 16 vCPUs (AMD EPYC, Intel Xeon).", "a leg of a r²SCAN trajectory in VASP, 30 runs (121 atoms): 517 to 5,003 s each on 32 vCPUs (AMD EPYC, Intel Xeon).", "single points in VASP (r²SCAN, r²SCAN+rVV10, PBEsol, RPBE), 2 runs (119 to 121 atoms): 227 to 577 s each on 32 vCPUs (AMD EPYC, Intel Xeon).", "single points of a free atom or molecule in VASP, in several spin states (r²SCAN, r²SCAN+rVV10, PBEsol, RPBE) (2 atoms): 122 s on 16 vCPUs (Intel Xeon).", "r²SCAN single point in VASP, with Bader's charges by critic2 (121 atoms): 127 s on 32 vCPUs (AMD EPYC).", "single points in VASP (r²SCAN, HSE06), 2 runs (119 to 121 atoms): 817 to 1,369 s each on 32 vCPUs (AMD EPYC).", "single points of a free atom or molecule in VASP, in several spin states (r²SCAN, HSE06) (2 atoms): 88 s on 16 vCPUs (Intel Xeon)."]}